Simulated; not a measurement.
{"formula": "LiNiIrF6", "space_group": "P4_2nm", "property": "orbital make-up of the electronic states", "method": {"name": "r²SCAN+U (U = 2.4 eV on Ni), with Löwdin's projections of the states", "program": "our DFT code", "known_error": "In our tests on eleven compounds of Cr to Ni, VASP's U, which acts on other orbitals than our DFT code's, gave the d states 1 to 9 points more of the valence edge, in one made the lowest empty state another band's, and moved the d states' centre up by up to 0.4 eV and the anion's p down by up to 0.6 in the five where those were compared, while another choice of orbitals often changes a share by 10 to 60% of itself."}, "notes": ["Our DFT code projects the states on free atoms' orbitals, made orthogonal by Löwdin's method, and our own script averages over energy, so counts and shares are approximate.", "A shell's centre is the mean energy of the middle 80% of its filled states, over all its element's atoms, and its marks are the means around their 10% and 90% points. Its count includes its share of the bonds, so a formally empty shell has one too.", "What a shell has below the lowest energy that is counted, as in the 2s bands of N, O and F, is left out, so its count can be short.", "Energies are from the valence-band top, and states are counted down to −12 eV. A shell may have gaps between its marks, so its centre is a mean and needn't be a level. Weight in a distant band can pull a mark far out, and the centre too.", "The U lowers the filled states of the shell that it acts on and raises the empty ones, so these figures depend on its size.", "The shares of the highest filled and the lowest empty state are means over any states that are degenerate with them. Those within 0.3 eV can differ, since a flatter band nearby can outweigh that state.", "The rest of the states lies in shells that aren't named, such as most elements' outer s, or in no orbital, as between the atoms. Most metals' empty p shells aren't projected on, so their neighbours' counts and shares take in part of that weight.", "These states are calculated without spin–orbit coupling, which would split Ir 5d.", "The remaining notes are on the crystal's structure and ground state.", "In our tests on five chlorides and bromides, the gap in r²SCAN with a U was up to 1.5 eV too narrow. We have tested no fluoride, whose gap may be several eV too narrow.", "With spin–orbit coupling a gap in r²SCAN+U is usually too narrow, so it needn't be nearer the real one than the gap without.", "r²SCAN+U can choose the wrong magnetic order, or give one to a crystal that really has none."], "caution": "The crystal's structure or ground state is in some doubt; see the notes after the results.", "values": {"filled_shells": {"Ni 3d": {"electrons_per_atom": 8.1, "centre_eV": -3.68, "lower_mark_eV": -6.8, "upper_mark_eV": -2.5}, "Ir 5d": {"electrons_per_atom": 6.9, "centre_eV": -1.81, "lower_mark_eV": -7.1, "upper_mark_eV": -0.1}, "F 2p": {"electrons_per_atom": 5.6, "centre_eV": -5.41, "lower_mark_eV": -7.3, "upper_mark_eV": -3.4}}, "shares_within_0.3_eV_of_the_valence_band_top_percent": {"Ir 5d": 77, "F 2p": 21, "Ni 3d": 1, "the rest": 1}, "shares_within_0.3_eV_of_the_conduction_band_bottom_percent": {"Ir 5d": 46, "Ni 3d": 33, "F 2p": 15, "the rest": 6}, "shares_of_the_highest_filled_state_percent": {"Ir 5d": 77, "F 2p": 22, "Ni 3d": 1, "the rest": 1}, "shares_of_the_lowest_empty_state_percent": {"Ni 3d": 41, "Ir 5d": 40, "F 2p": 12, "the rest": 7}}, "structure": {"cell": {"a": 4.649, "c": 9.297}, "sites": [["Li", "2a", 0, 0, 0], ["Ni", "2a", 0, 0, 0.3297], ["Ir", "2a", 0, 0, 0.6659], ["F", "4c", 0.1941, 0.1941, 0.498], ["F", "4c", 0.1946, 0.1946, 0.1645], ["F", "4c", 0.1953, 0.1953, 0.8332]], "relaxed_in": "r²SCAN+U (U = 2.4 eV on Ni)", "starting_structure": "a calculated one from the Alexandria database"}, "ground_state": {"method": "r²SCAN+U", "program": "our DFT code", "energy_above_hull_meV_per_atom": 19, "magnetic_order": "antiferromagnetic"}, "notes_on_the_results": {"notes": ["The remaining notes are on the crystal's structure and ground state.", "The ground state's band edges weren't searched for again with spin–orbit coupling, so its gap with that may be too wide."]}, "run_times": {"this_property": ["Our DFT code, r²SCAN+U single point with density of states (36 atoms, 54 k-points, 432-point k-mesh for the density of states, spin-polarised): 5.6 min on 16 vCPUs (Intel Xeon)."]}}